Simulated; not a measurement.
{"guest": "Zn", "face": "Pd(100)", "about": "Zn in place of Pd, from the face inwards. That bears on whether it gathers at the face of a growing film of Pd, or is buried in it.", "method": "Plane-wave PAW DFT in VASP 6.6.1, with its usual datasets at 450 eV. rev-vdW-DF2 made the structures, from the proposals of the learned potential PET-MAD. RPBE, BEEF-vdW and r²SCAN+rVV10 are single points on those, with all lengths scaled to each one's own lattice. The face is an ideal one, in a small cell with no other defect, and energies are electronic unless they say otherwise. The slab is Pd48, 9.7 Å thick with its lowest 16 atoms held, in a cell of 0.61 nm² by 23.3 Å. Its k-mesh is 3×3 for structures and 5×5 for energies, which are extrapolated from a Gaussian smearing of 0.2 eV, and have a dipole correction. The slab's runs have no spin, and each state was tested for a magnet from one start in rev-vdW-DF2. Against rev-vdW-DF2's, lengths are +1.8% in RPBE, +1.8% in BEEF-vdW, -0.3% in r²SCAN+rVV10. The guest is counted from solid Zn, and the atom that it replaces from solid Pd.", "search": "One Pd atom was replaced in each of 3 of its planes. At each site, PET-MAD relaxed 32 starts up to 1.5 Å off the site, and DFT the lowest one or two that stayed within 2.4 Å of it and left the other atoms on theirs. Any structure in which whole planes of the film had slid was set aside, even if lower, since these values are for the unfaulted film. The guest may be lower between the atoms, on top of the face, or where a neighbour has filled the site, none of which is sought here, and nor is any barrier.", "known_errors": ["Our check against measurements, mostly quoted ones, had only lone atoms in pure metals, with no halogen and only two on a lattice site. It added the interstitials' zero-point energies. For the deepest H's energy against the enthalpy of solution in the bulk, in 14 cases (H), rev-vdW-DF2 was off by a mean 0.11 eV (24% of their mean size), and by 21% in the changes between them, which met our mark. The first figure is 42% in RPBE, 52% in BEEF-vdW and 23% in r²SCAN+rVV10. For the face's state against the deepest, beside the enthalpy of segregation, in 15 cases (C, S, Si and H), rev-vdW-DF2 was off by a mean 0.29 eV (23% of their mean size), and by 56% in the changes between them, which missed our mark. The first figure is 25% in RPBE, 25% in BEEF-vdW and 30% in r²SCAN+rVV10. Those on a lattice site were off by 0.70 eV (50%) and 0.75 eV (79%), against measurements that we had marked beforehand as weak.", "In random samples, the differences between a case's states and tops moved by a mean 0.01 eV (1% of their mean size) and at most 0.10 eV, in 174 cases, with two more k-points each way in rev-vdW-DF2. Lone atoms' formation energies then moved by a mean 0.01 eV (1% of their mean size) and at most 0.14 eV, in 171 cases. The Bader charges' grid wasn't tested.", "Our DFT code, a second code with its own datasets, differed on the energies between states and tops by a mean 0.02 eV (1% of their mean size) and at most 0.14 eV, in 122 cases, and in r²SCAN+rVV10 by a mean 0.02 eV (1% of their mean size) and at most 0.15 eV, in 122 cases. It didn't repeat the formation energies.", "On lattice sites, a larger slab moved those differences in rev-vdW-DF2 by a mean 0.11 eV (13% of their mean size) and at most 0.53 eV, in 18 cases, and the formation energies by a mean 0.09 eV (5% of their mean size) and at most 0.59 eV, in 20 cases.", "Between the atoms, a larger slab moved those differences in rev-vdW-DF2 by a mean 0.08 eV (4% of their mean size) and at most 0.37 eV, in 9 cases, and the formation energies by a mean 0.05 eV (4% of their mean size) and at most 0.20 eV, in 9 cases.", "With three times the starts, on the same potential, 1 of 119 states and 1 of 15 tops were new or over 0.05 eV lower."], "sites": [{"site_under_the_outermost_atoms_Å": 0.0, "the_guest_lies": "in the site", "formation_energy_eV": {"rev-vdW-DF2": -1.42, "RPBE": -1.32, "BEEF-vdW": -1.37, "r²SCAN+rVV10": -1.42, "range": "0.10 eV, 7% of their mean size", "signs": "agree"}, "energy_over_that_at_3.9_Å_eV": {"rev-vdW-DF2": 0.05, "RPBE": 0.15, "BEEF-vdW": 0.13, "r²SCAN+rVV10": 0.16, "range": "0.11 eV, 90% of their mean size", "signs": "agree"}, "in_rev-vdW-DF2": {"move_off_the_site_Å": 0.08, "height_over_the_clean_face's_outermost_atoms_Å": -0.08, "nearest_neighbours_Å": {"Pd": [2.67, 2.67, 2.67, 2.67, 2.74, 2.74, 2.74, 2.74]}, "bader_charge_e": 0.44, "largest_move_of_a_film_atom_Å": 0.03, "it_and_its_neighbours_Å": "Zn 0.00 0.00 -0.08; Pd 1.95 0.00 -1.91; Pd -1.95 0.00 -1.91; Pd 0.00 -1.95 -1.91; Pd 0.00 1.95 -1.91; Pd 1.93 -1.94 0.02; Pd -1.93 -1.94 0.02; Pd 1.93 1.94 0.02; Pd -1.94 1.94 0.02"}}, {"site_under_the_outermost_atoms_Å": 1.9, "the_guest_lies": "in the site", "formation_energy_eV": {"rev-vdW-DF2": -1.53, "RPBE": -1.52, "BEEF-vdW": -1.54, "r²SCAN+rVV10": -1.64, "range": "0.12 eV, 8% of their mean size", "signs": "agree"}, "energy_over_that_at_3.9_Å_eV": {"rev-vdW-DF2": -0.05, "RPBE": -0.05, "BEEF-vdW": -0.04, "r²SCAN+rVV10": -0.06, "range": "0.02 eV, of values near zero", "signs": "agree"}, "in_rev-vdW-DF2": {"move_off_the_site_Å": 0.03, "height_over_the_clean_face's_outermost_atoms_Å": -1.91, "nearest_neighbours_Å": {"Pd": [2.7, 2.7, 2.7, 2.7, 2.73, 2.74, 2.74, 2.74, 2.75, 2.75, 2.75, 2.76]}, "bader_charge_e": 0.57, "largest_move_of_a_film_atom_Å": 0.03, "it_and_its_neighbours_Å": "Zn 0.00 0.00 -1.91; Pd 0.00 1.93 -0.02; Pd 0.00 -1.93 -0.02; Pd 1.93 0.00 -0.02; Pd -1.93 0.00 -0.02; Pd -1.93 1.93 -1.93; Pd 1.94 1.93 -1.94; Pd -1.93 -1.94 -1.94; Pd 1.93 -1.94 -1.94; Pd 0.00 1.93 -3.87; Pd -1.93 0.00 -3.87; Pd 1.93 0.00 -3.87; Pd 0.00 -1.94 -3.87"}}, {"site_under_the_outermost_atoms_Å": 3.9, "the_guest_lies": "in the site", "formation_energy_eV": {"rev-vdW-DF2": -1.47, "RPBE": -1.47, "BEEF-vdW": -1.5, "r²SCAN+rVV10": -1.58, "range": "0.11 eV, 7% of their mean size", "signs": "agree"}, "in_rev-vdW-DF2": {"move_off_the_site_Å": 0.0, "height_over_the_clean_face's_outermost_atoms_Å": -3.89, "nearest_neighbours_Å": {"Pd": [2.73, 2.73, 2.73, 2.73, 2.73, 2.73, 2.73, 2.73, 2.74, 2.74, 2.74, 2.74]}, "bader_charge_e": 0.54, "largest_move_of_a_film_atom_Å": 0.04, "it_and_its_neighbours_Å": "Zn 0.00 0.00 -3.89; Pd -1.93 1.93 -3.89; Pd 1.93 1.93 -3.89; Pd -1.93 -1.93 -3.89; Pd 1.93 -1.93 -3.89; Pd 1.93 0.00 -1.95; Pd -1.93 0.00 -1.95; Pd 0.00 1.93 -1.95; Pd 0.00 -1.93 -1.95; Pd -1.94 0.00 -5.83; Pd 1.94 0.00 -5.83; Pd 0.00 1.94 -5.83; Pd 0.00 -1.94 -5.83"}}], "run_times": ["rev-vdW-DF2 single points on a crystal at several volumes in VASP, 2 runs (1 to 2 atoms): 374 to 471 s each on 16 vCPUs (AMD EPYC).", "RPBE single points on a crystal at several volumes in VASP, 2 runs (1 to 2 atoms): 25 to 47 s each on 16 vCPUs (AMD EPYC).", "BEEF-vdW single points on a crystal at several volumes in VASP, 2 runs (1 to 2 atoms): 225 to 263 s each on 16 vCPUs (Intel Xeon).", "r²SCAN+rVV10 single points on a crystal at several volumes in VASP, 2 runs (1 to 2 atoms): 84 to 166 s each on 16 vCPUs (AMD EPYC).", "a search with the learned potential PET-MAD, 4 runs (48 atoms): 36 to 53 s each on 16 vCPUs (AMD EPYC).", "rev-vdW-DF2 relaxation of a slab in VASP, with the learned potential PET-MAD choosing the steps, 5 runs (48 atoms): 339 to 585 s each on 16 vCPUs (AMD EPYC, Intel Xeon).", "rev-vdW-DF2 single point on a slab in VASP, with Bader's charges by critic2, 4 runs (48 atoms): 485 to 761 s each on 16 vCPUs (AMD EPYC).", "RPBE, BEEF-vdW and r²SCAN+rVV10 single points on a slab in VASP, 4 runs (48 atoms): 4,204 to 6,163 s each on 16 vCPUs (AMD EPYC, Intel Xeon).", "rev-vdW-DF2 test for spin in VASP, 4 runs (48 atoms): 1,022 to 1,590 s each on 16 vCPUs (AMD EPYC, Intel Xeon)."]}